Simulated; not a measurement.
{"formula": "SrZrF6", "space_group": "Fm-3m", "property": "elastic stiffness", "method": {"name": "r²SCAN, from the stresses under small strains with the atoms relaxed, at 0 K", "program": "dft", "known_error": "In our tests of r²SCAN on semiconductors and insulators without moments, the bulk modulus was typically 6% from the measured one (167 crystals), and the shear modulus 4%, mostly too high (57)."}, "notes": ["The remaining notes are on the crystal's structure and ground state.", "The gap of a halide in r²SCAN is typically 25 to 35% too narrow, by our tests."], "caution": "Some of these results are doubtful; see the notes after them.", "values": {"bulk_modulus_GPa": null, "shear_modulus_GPa": null, "young_modulus_GPa": null, "poisson_ratio": null, "elastically_stable": null, "elastic_constants_GPa": null, "density_g_per_cm3": 2.79}, "structure": {"cell": {"a": 8.864}, "sites": [["Sr", "4a", 0, 0, 0], ["Zr", "4b", 0.5, 0.5, 0.5], ["F", "24e", 0.2726, 0, 0]], "relaxed_in": "r²SCAN", "starting_structure": "a calculated one from the Alexandria database"}, "ground_state": {"method": "r²SCAN", "program": "dft", "energy_above_hull_meV_per_atom": 58, "magnetic_order": "none"}, "notes_on_the_results": {"notes": ["A strain of about 1% moves atoms by up to 0.22 Å, too far for the stresses to be taken as linear in it, so there are no reliable elastic constants. The crystal is very soft along that motion, or unstable. Atoms of the site F move furthest, one of them roughly along [10−1], under the strain ε₂ = −1.1%, ε₃ = +0.1%, ε₄ = −1%, ε₅ = +0.5%, ε₆ = +0.5%.", "A linear fit to the stresses all the same gives, in GPa, C₁₁ = 117, C₁₂ = −1.4, C₄₄ = 4.7 (atoms relaxed under strains of about 1%). Hill's mean of those gives a bulk modulus of 37.9 GPa and a shear modulus of 16.9 GPa. These numbers may be far off, and don't count as results.", "The remaining notes are on the crystal's structure and ground state.", "The crystal's relaxation began in space group C2/m with 8 atoms in the primitive cell, and ended within 0.03 Å of the higher symmetry of space group Fm-3m.", "The crystal lies 58 meV per atom above another structure of this formula, one from the Materials Project in space group Cmme."]}, "run_times": {"this_property": ["r²SCAN relaxation in a fixed cell for the elastic constants, 8 runs (8 atoms, 5×5×5 k-mesh): from 10 s (3 steps) to 18 s (8 steps) on 16 vCPUs (Intel Xeon), summing to 1.9 min."]}}